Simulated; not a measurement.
{"formula": "Na4LiCuF8", "space_group": "Cmmm", "property": "relaxed structure and formation energy", "method": {"name": "r²SCAN", "program": "dft", "known_error": "On oxides and halides in our tests, it missed measured formation enthalpies by 0.07 eV per atom and volumes by 1% on average. Its competing phases and elements may have used any of our builds. Put on one zero, their energies agreed within 0.13 meV per atom in nine of ten, but about one magnetic run in fifty ended in another state."}, "notes": ["The hull is built from a list of measured and predicted phases of these elements, in the same method. Most of those were relaxed by a learned potential and then loosely by DFT, which in a few left the potential's cell as it was.", "In our tests the cohesive energies of 22 transition metals missed by 0.4 eV per atom on average, and a compound carries its elements' errors in proportion.", "A label such as F1 counts that element's sites, in the structure's order.", "The formation energy is relative to bcc Na, bcc Li, fcc Cu and F₂ molecules.", "Our list of phases has no other structure of this formula, so none was compared.", "Its gap is called direct or indirect in the zone of the magnetic cell, which is twice as large as the crystal's primitive cell and folds its bands.", "r²SCAN can choose the wrong magnetic order, or give one to a crystal that really has none."], "caution": "Some of these results are doubtful; see the notes after them.", "values": {"formation_energy_eV_per_atom": -2.648, "energy_above_hull_meV_per_atom": 36, "cohesive_energy_eV_per_atom": 3.85, "band_gap_eV": 2.08, "gap_is_direct": true, "least_direct_gap_eV": 2.08, "density_g_per_cm3": 2.84, "volume_Å3_per_atom": 13.13, "magnetic_order": "antiferromagnetic", "kind_of_order_is_decided_in_this_method": false, "net_moment_μB_per_formula_unit": 0.0, "dimensions_of_bonding": 3, "is_polar": false, "nearest_neighbours_Å": {"Cu–F": 1.89, "Li–F": 1.91, "Na–F": 2.25}, "neighbours": {"Na": "6 F (2 at 2.25, 2 at 2.28 and 2 at 2.33 Å) [NaF₆ octahedron, angles 71 to 109°]", "Li": "6 F (2 at 1.91 and 4 at 2.19 Å, the nearest two 180° apart) [LiF₆ octahedron, uneven bonds, angles 73 to 107°]", "Cu": "6 F (4 at 1.89 and 2 at 1.91 Å) [CuF₆ octahedron, angles 86 to 94°]", "F1": "1 Li at 1.91 Å and 4 Na at 2.25 Å", "F2": "1 Cu at 1.91 Å and 4 Na at 2.33 Å", "F3": "1 Cu at 1.89 Å, 1 Li at 2.19 Å and 2 Na at 2.28 Å"}, "shortest_distances_of_other_pairs_Å": {"Na–Na": 3.02, "Li–Cu": 3.15, "Na–Li": 3.15, "Na–Cu": 3.22}, "lowest_mixture_of_other_formulas": [{"formula": "Na3CuF6", "space_group": "P2_1/c", "share_of_atoms": 0.714, "formation_energy_eV_per_atom": -2.532, "structure_is_from": "the Materials Project"}, {"formula": "LiF", "space_group": "Fm-3m", "share_of_atoms": 0.143, "formation_energy_eV_per_atom": -3.171, "structure_is_from": "the Materials Project"}, {"formula": "NaF", "space_group": "Fm-3m", "share_of_atoms": 0.143, "formation_energy_eV_per_atom": -2.951, "structure_is_from": "the Materials Project"}], "energy_above_that_mixture_meV_per_atom": 36}, "structure": {"cell": {"a": 6.522, "b": 8.953, "c": 6.294}, "sites": [["Na", "8m", 0.25, 0.25, 0.2401], ["Li", "2a", 0, 0, 0], ["Cu", "2d", 0, 0, 0.5], ["F", "4i", 0, 0.2137, 0], ["F", "4j", 0, 0.2129, 0.5], ["F", "8o", 0.1987, 0, 0.2806]], "relaxed_in": "r²SCAN", "before_relaxation": {"source": "a calculated one, made by putting other elements into a structure from the Materials Project or the Crystallography Open Database and relaxing it with the learned potential PET-OMat", "space_group": "Cmmm", "cell": {"a": 6.468, "b": 9.187, "c": 6.538}, "sites": [["Na", "8m", 0.25, 0.25, 0.24], ["Li", "2a", 0, 0, 0], ["Cu", "2d", 0, 0, 0.5], ["F", "4i", 0, 0.2095, 0], ["F", "4j", 0, 0.2102, 0.5], ["F", "8o", 0.204, 0, 0.2831]]}}, "notes_on_the_results": {"notes": ["DFT reaches this structure both by itself and after a learned potential has taken the relaxation's first steps. No distortion of lower symmetry was looked for, except any that an order of spins or orbitals brings, so the crystal may be unstable against one.", "The lowest orders that were compared lie within 1 meV per magnetic atom of each other, so in this method the crystal would order only below about 10 K, if at all, unless other pairs of spins couple more strongly.", "Through its 6 F, Na shares edges with 4 Na, 2 Li and 2 Cu, and corners with 6 Na (Na–F–Na 159 to 164°). Through its 6 F, Li shares edges with 8 Na and 2 Cu. Through its 6 F, Cu shares edges with 8 Na and 2 Li.", "The magnetic order is undecided, since the lowest states are too close to rank with confidence.", "Without a U, the gap in r²SCAN of a compound with moments on an open d shell can be several times too narrow."]}, "run_times": {"relaxation_and_ground_state": ["The learned potential PET-MAD, first guess at the structure, which DFT may not use (14 atoms): 12 s on 4 vCPUs (AMD EPYC).", "r²SCAN single point, 11 runs: from 9 s (14 atoms, 48 k-points, spin-polarised, light settings) to 49 s (14 atoms, 192 k-points, spin-polarised) on 4 vCPUs (Intel Xeon), summing to 3.5 min.", "r²SCAN single point, 2 runs (28 atoms, spin-polarised): 8 s (32 k-points, light settings) and 15 s (96 k-points) on 16 vCPUs (Intel Xeon).", "r²SCAN relaxation (14 atoms, 5×5×5 k-mesh, spin-polarised, 6 steps): 12 s on 16 vCPUs (Intel Xeon).", "r²SCAN relaxation (14 atoms, 36 k-points, spin-polarised, 5 steps): 23 s on 4 vCPUs (Intel Xeon).", "r²SCAN single point with band energies, 2 runs (28 atoms, 96 k-points, spin-polarised): 27 s (bands at 16 k-points) and 43 s (bands at 56 k-points) on 16 vCPUs (Intel Xeon).", "Together these used 45 vCPU-minutes."]}}